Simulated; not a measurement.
{"formula": "BeP2", "space_group": "C2/c", "property": "barrier to an ion's migration", "of": {"ion": "Be", "charge": 2, "mechanism": "vacancy", "path": "the easiest"}, "method": {"name": "r²SCAN in a supercell, on paths from nudged elastic bands in the learned potential PET-MAD", "program": "The DFT code, with UPET 0.3.1 and ASE 3.30 for the paths", "known_error": "For doubly charged ions in crystals without moments we have compared only four barriers with measurements, which plain r²SCAN missed by 0.1 to 0.3 eV, three of them too low."}, "notes": ["The barrier is the least energy, above the lowest form of one isolated vacancy, at which the hops that were found join into an endless path. The energy to make the vacancy, its binding to other defects, and zero-point motion are left out.", "The potential's own values and the size corrections come from structures that the learned potential PET-MAD relaxed and DFT didn't. The potential was trained on r²SCAN, and has no notion of charge.", "Each energy has its own size correction, for the strain between the defect and its periodic copies, which the potential finds in a cell of 288 atoms. By a sum over point charges, the charge's interaction with its copies makes the barrier too high by about 0.7 eV divided by the static permittivity, which wasn't calculated.", "An element's sites are numbered in the order in which the structure lists them.", "Fixed settings of the search for hops, unless a run says otherwise: BFGS relaxes the defect's forms to 0.015 eV/Å or for 150 steps, whichever comes first. A band starts with 5 to 9 images between its ends, and has springs of 1 eV/Å² and the improved tangent. FIRE moves it to 0.3 eV/Å or for 25 steps, and then, with its top image climbing and looser limits for the others, to 0.04 eV/Å or for 80 steps. A band that passes a resting place is split there. A top image that hasn't settled is then moved on its own, by BFGS. A hop is given up if its ends relax to other places, if over 0.12 eV/Å is left on its top image, or if an atom jumps over 2.2 Å between images. In a larger cell BFGS relaxes each form and saddle to 0.01 eV/Å or for 110 steps, with a saddle kept from moving along its band. Any band still running 120 minutes into the search is stopped, and so is any relaxation at 180 minutes.", "Fixed settings of DFT's correction of a hop: it takes up to 10 quasi-Newton steps, which start from the potential's force constants and move no atom over 0.2 Å. They end once the next is predicted to change the energy by under 0.02 eV, or 0.06 after the last that is allowed, and that change is added. A saddle whose first forces reach 0.15 eV/Å (rms) is also tested by a step off it, if any step is left."], "caution": "Some of these results are doubtful; see the notes after them.", "structure": {"cell": {"a": 10.041, "b": 10.04, "c": 7.923, "beta": 108.42}, "sites": [["Be", "8f", 0.0835, 0.1864, 0.0765], ["Be", "8f", 0.1703, 0.4394, 0.4269], ["P", "4e", 0, 0.067, 0.25], ["P", "4e", 0, 0.5578, 0.25], ["P", "8f", 0.0807, 0.312, 0.5796], ["P", "8f", 0.1659, 0.064, 0.9158], ["P", "8f", 0.2462, 0.3122, 0.2531]], "relaxed_in": "r²SCAN", "starting_structure": "a calculated one from the Materials Project"}, "values": {"barrier_eV": 2.41, "path_crosses_the_crystal": "along ⟨110⟩, or along a like direction in a separate row", "hops_calculated_in_DFT": [{"between": "Be2 and Be1", "length_Å": 3.51, "direction": "along ⟨110⟩", "saddle_above_the_lowest_form_eV": 2.21}, {"between": "Be2 and Be1", "length_Å": 3.59, "direction": "along ⟨110⟩", "saddle_above_the_lowest_form_eV": 2.41}], "energy_above_the_lowest_form_eV": {"Be2": 0.0, "Be1": 0.13}, "neighbours_of_the_moving_ion": {"at_the_limiting_saddle": "1 P at 2.02 Å, 4 more P at 2.43 to 2.53 Å and 2 Be at 2.75 Å", "nearest_other_atom_there": "P at 3.14 Å", "nearest_P_there_had_they_not_moved": "1.84 Å", "nearest_P_when_it_is_on_its_lattice_site": "4 at 2.12 to 2.19 Å"}, "size_correction_in_the_barrier_eV": -0.14, "by_the_learned_potential_alone": {"barrier_eV": 1.8, "energies_along_the_limiting_hop_without_size_correction_eV": [0.01, 0.58, 1.5, 1.78, 1.94, 1.73, 1.15, 0.43, 0.04], "limiting_hop_bows_by_Å": 0.8}}, "ground_state": {"method": "r²SCAN", "program": "dft", "energy_above_hull_meV_per_atom": 0, "magnetic_order": "none"}, "notes_on_the_results": {"notes": ["The supercell has 48 atoms and repeats every 9.4 Å, with the crystal's lattice held. The vacancy is made by removing Be²⁺, against a uniform background charge, so no polaron goes with it.", "As the potential relaxes it, without DFT, the vacancy is lowest at Be2. It is 0.01 eV higher at Be1.", "On the potential's vacancy and saddle, r²SCAN found forces of 0.31 eV/Å (rms). Relaxing them in r²SCAN moved atoms by up to 0.41 Å. That took 1 step for the vacancy and 4 steps for the saddle.", "By the potential alone, on structures that it relaxed and with its size corrections, joining hops into one network in the ab plane takes 0.50 eV more than its own easiest path.", "Joining hops into one network in all three directions takes 2.58 eV, by a calculation that rests partly on structures which only the potential relaxed.", "In the supercell the potential has 1.94 eV for the saddle that limits its own easiest path, and on the same structures, with no atom moved, a second potential, PET-OMat, has 1.89 eV.", "The search follows a limited number of forms and hops, and can miss a lower path. Of 18 candidate hops, 14 were followed to a saddle.", "The remaining notes are on the crystal's structure and ground state.", "At its size, the gap in r²SCAN is typically 20 to 40% too narrow, by our tests, and can be under half the real one."]}, "run_times": {"this_property": ["The learned potential PET-MAD, relaxations and nudged elastic bands for a vacancy's hops (47 atoms, at least 14 paths, minima and saddles relaxed again with 287 atoms): 4.0 min on 16 vCPUs (Intel Xeon).", "The learned potential PET-MAD, finite-difference Hessian to precondition DFT's steps, 4 runs (47 atoms): 26 to 29 s each on 4 vCPUs (AMD EPYC), summing to 1.8 min.", "r²SCAN single point, 18 runs (47 atoms, 1 k-point, charged cell): 5 to 11 s each on 4 vCPUs (AMD EPYC), summing to 2.1 min.", "Together these used 80 vCPU-minutes."]}}